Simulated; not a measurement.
{"formula": "Al2AsP", "space_group": "P-4m2", "property": "lattice thermal conductivity", "of": {"temperature_K": 600}, "method": {"name": "the phonons' Boltzmann equation with three-phonon, four-phonon and isotope scattering, and wave-like tunnelling between branches, on forces from r²SCAN", "program": "The DFT code, phono3py 4.13 and FourPhonon 1.3, with our own scripts for the force constants", "known_error": "In our test of r²SCAN near 300 K on 44 crystals that are bonded in three dimensions, it lay typically 13% above single crystals' measured values and 50% above polycrystals', and one in ten was off by a factor of 2."}, "notes": ["As and P are ordered here on sites with like surroundings, over which a real sample may mix them at random. The conductivity is the ordered model's. Scattering by disorder is left out, so the disordered alloy's may be several times lower, above all where it mixes unlike masses.", "The conductivity is a mean over directions, for the perfect lattice as it is at 0 K, whether or not that survives to this temperature.", "The force constants were fitted to the forces in 128 randomly displaced supercells, with Born charges found by perturbation theory with r²SCAN.", "The strongest bonds set the cubic forces' share, which says little of a loosely held atom.", "The carriers' medians are weighted by the heat that each mode carries, and that of the free path needn't be the product of the other two. These medians follow whichever modes still carry the heat, so more scattering can raise them.", "Branches are counted from the lowest at each wavevector.", "The phonons' mesh has 3,757 wavevectors, and a listed mode's share of the heat is that of all its equivalent wavevectors together. The modes nearest Γ also stand for the longer waves that the mesh misses, so their shares, and those of the lowest frequencies, depend on the mesh.", "The grains' walls are taken to scatter every phonon. The values by axis within one grain have the bulk crystal's tunnelling.", "Wavevectors q are in the reciprocal axes of the conventional cell.", "The remaining notes are on the crystal's structure and ground state.", "The gap in r²SCAN is typically 20 to 30% too narrow, by our tests."], "structure": {"cell": {"a": 3.943, "c": 5.578}, "sites": [["Al", "2g", 0, 0.5, 0.2581], ["As", "1a", 0, 0, 0], ["P", "1c", 0.5, 0.5, 0.5]], "relaxed_in": "r²SCAN", "starting_structure": "a calculated one, made by putting other elements into a structure from the Materials Project or the Crystallography Open Database and relaxing it with the learned potential PET-OMat"}, "values": {"conductivity_W_per_m_K": 27, "conductivity_by_axis_W_per_m_K": {"a": 29, "b": 29, "c": 23}, "isotopically_pure_conductivity_W_per_m_K": 27, "conductivity_in_100_nm_grains_W_per_m_K": 12, "conductivity_by_axis_within_one_100_nm_grain_W_per_m_K": {"a": 14, "b": 14, "c": 9.7}, "frequency_below_which_heat_is_carried_in_100_nm_grains_cm-1": {"50%": 104, "90%": 194}, "percent_of_heat_by_the_lowest_three_branches_in_100_nm_grains": 70, "lattice_thermal_diffusivity_mm2_per_s": 15, "isochoric_heat_capacity_MJ_per_m3_K": 1.83, "heat_carriers": {"median_free_path_nm": 170, "median_speed_km_per_s": 3.5, "median_lifetime_ps": 48, "percent_of_heat_capacity_that_carries_half_the_heat": 1.4}, "frequency_below_which_heat_is_carried_cm-1": {"50%": 73, "90%": 162}, "percent_of_heat_by_frequency_cm-1": {"0 to 20": 2, "20 to 40": 16, "40 to 60": 19, "60 to 80": 21, "80 to 100": 14, "100 to 120": 8, "120 to 140": 6, "140 to 160": 4, "160 to 180": 4, "180 to 200": 2, "over 200": 4}, "percent_of_heat_by_branch": {"1": 33, "2": 30, "3": 22, "4": 7, "5": 6, "6": 1, "7 to 12": 2}, "modes_that_carry_the_most_heat": [{"branch": 3, "at": "q = (1/17, 0, 0)", "equivalent_wavevectors": 4, "frequency_cm-1": 35, "speed_km_per_s": 6.9, "lifetime_ps": 140, "percent_of_heat": 2.5}, {"branch": 3, "at": "q = (1/17, 0, 1/13)", "equivalent_wavevectors": 8, "frequency_cm-1": 50, "speed_km_per_s": 7.2, "lifetime_ps": 61, "percent_of_heat": 1.9}, {"branch": 1, "at": "q = (1/17, 0, 1/13)", "equivalent_wavevectors": 8, "frequency_cm-1": 24, "speed_km_per_s": 3.5, "lifetime_ps": 230, "percent_of_heat": 1.7}, {"branch": 3, "at": "q = (0, 0, 1/13)", "equivalent_wavevectors": 2, "frequency_cm-1": 29, "speed_km_per_s": 6.3, "lifetime_ps": 240, "percent_of_heat": 1.6}, {"branch": 1, "at": "q = (1/17, 0, 0)", "equivalent_wavevectors": 4, "frequency_cm-1": 15, "speed_km_per_s": 3.1, "lifetime_ps": 440, "percent_of_heat": 1.6}, {"branch": 2, "at": "q = (1/17, 0, 1/13)", "equivalent_wavevectors": 8, "frequency_cm-1": 26, "speed_km_per_s": 3.9, "lifetime_ps": 170, "percent_of_heat": 1.5}, {"branch": 1, "at": "q = (1/17, 1/17, 1/13)", "equivalent_wavevectors": 8, "frequency_cm-1": 29, "speed_km_per_s": 3.6, "lifetime_ps": 210, "percent_of_heat": 1.5}, {"branch": 3, "at": "q = (1/17, 1/17, 1/13)", "equivalent_wavevectors": 8, "frequency_cm-1": 57, "speed_km_per_s": 6.5, "lifetime_ps": 56, "percent_of_heat": 1.3}], "heat_capacity_weighted_anharmonic_linewidth_percent_of_frequency": 0.86, "cubic_forces_at_classical_thermal_displacements_percent_of_harmonic": 23, "four_phonon_percent_of_heat_carrying_phonons_scattering": 14, "tunnelling_percent_of_conductivity": 0}, "ground_state": {"method": "r²SCAN", "program": "dft", "energy_above_hull_meV_per_atom": 7, "magnetic_order": "none"}, "notes_on_the_results": {"notes": ["The conductivity would be 20% higher without four-phonon scattering, and 2% lower in the relaxation-time approximation.", "Our own correction for the longest sound waves, which phono3py's mesh samples poorly, gives 8% of the conductivity.", "By the fitted force constants, the lowest optical mode at Γ is 131 cm⁻¹, moving the atoms mostly perpendicular to c, with 43% of its kinetic energy on Al, 30% on P and 27% on As; and the lowest mode of the waves that double the cell, at R, is 81 cm⁻¹, moving the atoms mostly perpendicular to c, with 76% of its kinetic energy on As and 24% on Al.", "A separate calculation of its harmonic spectrum, by frozen waves, found no imaginary mode at its own wavevectors."]}, "run_times": {"this_property": ["Drawing of randomly displaced supercells: 1 s on 4 vCPUs (AMD EPYC).", "r²SCAN single point, 124 runs: from 6 s (24 atoms, 2×2×2 k-mesh) to 32 s (28 atoms, 15 k-points) on 4 vCPUs (AMD EPYC), summing to 28 min.", "r²SCAN single point, 8 runs: from 8 s (28 atoms, 20 k-points) to 16 s (32 atoms, 3×3×3 k-mesh) on 16 vCPUs (AMD EPYC), summing to 93 s.", "r²SCAN DFPT permittivity and Born charges with their ground state (4 atoms, 245 k-points, 700-point k-mesh for the density and further k-points of its own for the field's response): 4 s on one H100 GPU.", "phono3py and FourPhonon, phonon Boltzmann transport with three-phonon scattering and randomly sampled four-phonon processes, after a fit of force constants to given forces (4 atoms, 3,757 three-phonon q-points): 2.1 min on 16 vCPUs (AMD EPYC).", "Together these used 2.9 vCPU-hours and 4 s of an H100."]}}